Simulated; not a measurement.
{"formula": "Ba2BiCoO6", "space_group": "I4/mmm", "property": "Bader charges", "method": {"name": "r²SCAN+U (U = 2.3 eV on Co), with Bader's analysis of the density", "program": "our DFT code", "known_error": "In our tests on over 100 crystals, our DFT code's and VASP's mean charges of an element differed by 0.01 e in the median, and by about 0.3 e at most, in perchlorates, where our DFT code's match a calculation with all the electrons."}, "notes": ["A Bader charge is not an oxidation state: in a salt it's usually smaller, and in an alloy it also counts how the atoms share the space.", "Our own script averages the atoms' charges, and gives any maximum of the density on a bond between two like atoms of a non-metal or metalloid to those atoms.", "The values leave out spin–orbit coupling.", "The remaining notes are on the crystal's structure and ground state.", "In our tests on oxides, the gap in r²SCAN with a U missed measured ones by 0.5 eV on average, and was about as often too wide as too narrow.", "r²SCAN+U can choose the wrong magnetic order, or give one to a crystal that really has none."], "caution": "The crystal's structure or ground state is in some doubt; see the notes after the results.", "values": {"mean_charges_e": {"Ba": 1.59, "Bi": 2.52, "Co": 1.75, "O": -1.24}, "mean_basin_volumes_Å3": {"Ba": 21.8, "Bi": 12.2, "Co": 7.8, "O": 13.0}}, "structure": {"cell": {"a": 5.92, "c": 8.066}, "sites": [["Ba", "4d", 0, 0.5, 0.25], ["Bi", "2a", 0, 0, 0], ["Co", "2b", 0, 0, 0.5], ["O", "4e", 0, 0, 0.2686], ["O", "8h", 0.249, 0.249, 0]], "relaxed_in": "r²SCAN+U (U = 2.3 eV on Co)", "starting_structure": "a calculated one from the Alexandria database"}, "ground_state": {"method": "r²SCAN+U", "program": "our DFT code", "energy_above_hull_meV_per_atom": 15, "magnetic_order": "antiferromagnetic", "kind_of_order_is_decided_in_this_method": false}, "notes_on_the_results": {"notes": ["The remaining notes are on the crystal's structure and ground state.", "The crystal's relaxation began in space group I4/m with 10 atoms in the primitive cell, and ended within 0.03 Å of the higher symmetry of space group I4/mmm.", "In its magnetic order, a distortion strains the crystal by up to 0.2%, which is averaged out in the structure that is given."]}, "run_times": {"this_property": ["Our DFT code, r²SCAN+U single point with Bader charges (20 atoms, 150 k-points, spin-polarised): 29 s on 16 vCPUs (AMD EPYC)."]}}